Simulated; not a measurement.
{"formula": "V4MoSn", "space_group": "P4/mmm", "property": "magnetic ordering temperature, exchange couplings and magnons", "method": {"name": "r²SCAN linear response, with a classical Monte Carlo", "program": "The DFT code and UppASD 6.0.2"}, "notes": ["The spins are turned slightly, with all the electrons free to relax, and the energy is mapped on E = −Σ J e·e over pairs of unit vectors, so a positive J favours parallel spins.", "The model leaves out anisotropy, which can hold a collinear order against a small gain.", "The Curie–Weiss temperature is much rougher than an ordering temperature, and can have the wrong sign where couplings compete.", "A coupling's neighbours are the number of such pairs that an atom of its first site has, on average.", "An element's sites are numbered as they come in the structure.", "The values leave out spin–orbit coupling.", "The remaining notes are on the crystal's structure and ground state.", "r²SCAN can give a metal moments that are too large, or that the real one lacks, and can choose the wrong order.", "r²SCAN's large moments on V made several metals' volumes over 5% too large in our tests."], "caution": "Some of these results are doubtful; see the notes after them.", "values": {"neel_temperature_K": null, "mean_field_temperature_K": null, "curie_weiss_temperature_K": -353, "model_keeps_the_order": false, "magnon_bandwidth_meV": null, "mean_spins_with_what_they_induce_μB": {"V1": 1.6}, "chief_couplings": [{"pair": "V1–V1", "distance_Å": 3.15, "neighbours": 4, "spins": "opposed", "J_meV": 2.9}, {"pair": "V1–V1", "distance_Å": 3.48, "neighbours": 1, "spins": "opposed", "J_meV": -27.8}, {"pair": "V1–V1", "distance_Å": 4.46, "neighbours": 4, "spins": "parallel", "J_meV": 24.6}, {"pair": "V1–V1", "distance_Å": 4.69, "neighbours": 4, "spins": "parallel", "J_meV": 11.0}, {"pair": "V1–V1", "distance_Å": 5.65, "neighbours": 4, "spins": "opposed", "J_meV": -11.8}, {"pair": "V1–V1", "distance_Å": 5.7, "neighbours": 1, "spins": "opposed", "J_meV": -29.9}, {"pair": "V1–V1", "distance_Å": 6.3, "neighbours": 4, "spins": "parallel", "J_meV": -4.9}, {"pair": "V1–V1", "distance_Å": 7.24, "neighbours": 4, "spins": "opposed", "J_meV": -11.3}]}, "structure": {"cell": {"a": 3.152, "c": 9.176}, "sites": [["V", "2g", 0, 0, 0.3106], ["V", "2h", 0.5, 0.5, 0.1635], ["Mo", "1a", 0, 0, 0], ["Sn", "1d", 0.5, 0.5, 0.5]], "relaxed_in": "r²SCAN", "starting_structure": "a calculated one from the Open Quantum Materials Database"}, "ground_state": {"method": "r²SCAN", "program": "dft", "energy_above_hull_meV_per_atom": 90, "magnetic_order": "antiferromagnetic"}, "notes_on_the_results": {"notes": ["In this calculation it is a metal.", "All of one atom's couplings add up to: V1 +225 meV. In such a sum each counts as positive where it favours this order. The model fades them out between 12 and 24 Å, and each sum is of the faded ones, though the chief couplings are given whole. Couplings that aren't listed change these sums markedly. In the model, parallel spins lie 158 meV per spin above this order, with the structure held.", "Cooled in UppASD, the model ends in another collinear order, 3.9 meV per spin below this order. That gain is 3.4% of the cooled state's energy. In that state the V1–V1 pairs at 4.69 Å that are parallel in this order have a mean cosine of −1.00, and the V1–V1 pairs at 7.86 Å that are parallel in this order have a mean cosine of −1.00.", "In a classical Monte Carlo (UppASD) the cooled state orders at 709 K, against 900 K in mean field. Since that state isn't the collinear order that was calculated, neither of its temperatures is given as a value. Couplings from small turns may not hold so far from the calculated order, so they suggest only that turning some spins would lower it.", "The response is on a k-mesh of 486 points, with a smearing of 0.1 eV.", "A metal's distant couplings converge slowly. In our test on 142 metals of up to 16 atoms, by the force theorem, a k-mesh 1.5 times as fine, with the couplings faded out by 36 Å, changed the mean-field temperature by a median 1%. It changed those stiffnesses and magnon speeds that we would give as values by a median 3%, and one in ten by over 14%, and it reversed the order's stability against small turns in 9 of the metals."]}, "run_times": {"this_property": ["r²SCAN single point (12 atoms, 72 k-points, spin-polarised, light settings): 12 s on 4 vCPUs (Intel Xeon).", "r²SCAN single point with exchange couplings (12 atoms, 486 k-points, spin-polarised): 18 min on 8 vCPUs (Intel Xeon).", "UppASD, classical Heisenberg Monte Carlo temperature scan with the model's ground state (4 spins and 2,498 couplings per cell, supercells of some thousands of spins): 5.3 min on 4 vCPUs (AMD EPYC).", "Together these used 2.7 vCPU-hours."]}}